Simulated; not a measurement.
{"series": "Knocking Hf, kicked with one shared ligand, off bare amorphous HfO₂, along the normal, after a modification (O replaced by 2 F)", "what_changes": "the coverage, and with it the site", "about": "These values are gathered from the members' own records, and the series may have further members that aren't given here. A pair of members is compared in the methods that have both. The methods disagree on it if two put it in opposite orders, each by more than any stated margin, and it's otherwise too close to tell if one is within that margin. Signs are counted likewise. A percentage is null where the mean size is within the margin. Agreement between methods doesn't show that they're right.", "quantities": [{"quantity": "the least kick that takes it off, in eV", "methods_and_checks": ["Molecular dynamics in r²SCAN in VASP, on few k-points, with each threshold found to within 3%. Where surfaces are compared, each has one site, chosen for its few bonds to the host, and beside a foreign atom if any is. It needn't be the easiest site. A group's atoms all get the same velocity, and the threshold for a recoil of just one of them could be quite different. A sample was searched again in other functionals. Three thresholds in r²SCAN were checked against electron-beam damage. A threshold's largest part is the energy to free an atom, which was checked by 24 elements' cohesive energies, without zero-point or spin–orbit terms. In r²SCAN those are a mean of 0.36 eV (6%) off, and the differences between elements 0.51 eV (25%), of which 94% have the right sign. The three thresholds meet the marks that were set beforehand, and those differences miss theirs, of 20%. Neither check has a surface of this sort, so it's unchecked."], "members": [{"member": "1 in the cell, or 0.8 per nm²: HfF from atom 81, with 6 bonds to Hf and O", "note": "HfFO₂ leaves.", "r²SCAN": 19.9}, {"member": "3 in the cell, or 2.5 per nm²: HfF from atom 81, with 7 bonds to F, Hf and O", "note": "HfF₄ leaves. Its own record lists doubts.", "r²SCAN": 17.5}, {"member": "6 in the cell, or 5.0 per nm²: HfF from atom 76, with 7 bonds to F, Hf and O", "note": "HfF₂O leaves. It probably has to squeeze past another atom. Its own record lists doubts.", "r²SCAN": 20.0}, {"member": "12 in the cell, or 10.0 per nm²: HfF from atom 91, with 6 bonds to F, Hf and O", "note": "HfF₃O leaves. It probably has to squeeze past another atom. Its own record lists doubts.", "r²SCAN": 18.1}]}, {"quantity": "the frozen removal energy, in eV", "methods_and_checks": ["In VASP, on few k-points. The energy to take the kicked atoms far away with every atom frozen, theirs and the slab's, as single points on the r²SCAN structure. The slab and the free atoms are each neutral, and each the lowest that a few starting spins led to. The other methods start from r²SCAN's electronic states, and only rVV10 has long-range dispersion. Nothing relaxes, so it's more than a desorption energy. It can't be measured."], "members": [{"member": "1 in the cell, or 0.8 per nm²: HfF from atom 81, with 6 bonds to Hf and O", "r²SCAN": 20.66, "r²SCAN+rVV10": 20.99, "PBEsol": 20.67, "RPBE": 18.31, "HSE06": 20.43}, {"member": "3 in the cell, or 2.5 per nm²: HfF from atom 81, with 7 bonds to F, Hf and O", "note": "Its own record lists doubts.", "r²SCAN": 21.16, "r²SCAN+rVV10": 21.53, "PBEsol": 20.92, "RPBE": 18.45, "HSE06": 21.01}, {"member": "6 in the cell, or 5.0 per nm²: HfF from atom 76, with 7 bonds to F, Hf and O", "note": "Its own record lists doubts.", "r²SCAN": 22.3, "r²SCAN+rVV10": 22.69, "PBEsol": 22.03, "RPBE": 19.4, "HSE06": 22.18}, {"member": "12 in the cell, or 10.0 per nm²: HfF from atom 91, with 6 bonds to F, Hf and O", "note": "Its own record lists doubts.", "r²SCAN": 20.65, "r²SCAN+rVV10": 21.05, "PBEsol": 20.45, "RPBE": 17.94, "HSE06": 20.4}], "agreement": {"margin": 0.1, "all methods": {"on_each_member's_sign": {"agree": 4, "disagree": 0}, "on_each_pair's_order": {"agree": 5, "disagree": 0, "too_close_to_tell": 1}}, "r²SCAN+rVV10 against r²SCAN": {"on_each_member's_sign": {"agree": 4, "disagree": 0}, "on_each_pair's_order": {"agree": 5, "disagree": 0, "too_close_to_tell": 1}, "mean_difference": 0.373, "mean_absolute_difference_as_percent_of_the_mean_size": 1.8, "mean_absolute_difference_in_changes_between_members_as_percent_of_their_mean_size": 4.2}, "PBEsol against r²SCAN": {"on_each_member's_sign": {"agree": 4, "disagree": 0}, "on_each_pair's_order": {"agree": 5, "disagree": 0, "too_close_to_tell": 1}, "mean_difference": -0.175, "mean_absolute_difference_as_percent_of_the_mean_size": 0.8, "mean_absolute_difference_in_changes_between_members_as_percent_of_their_mean_size": 16.1}, "RPBE against r²SCAN": {"on_each_member's_sign": {"agree": 4, "disagree": 0}, "on_each_pair's_order": {"agree": 5, "disagree": 0, "too_close_to_tell": 1}, "mean_difference": -2.67, "mean_absolute_difference_as_percent_of_the_mean_size": 12.6, "mean_absolute_difference_in_changes_between_members_as_percent_of_their_mean_size": 30.3}, "HSE06 against r²SCAN": {"on_each_member's_sign": {"agree": 4, "disagree": 0}, "on_each_pair's_order": {"agree": 5, "disagree": 0, "too_close_to_tell": 1}, "mean_difference": -0.188, "mean_absolute_difference_as_percent_of_the_mean_size": 0.9, "mean_absolute_difference_in_changes_between_members_as_percent_of_their_mean_size": 8.6}}}]}